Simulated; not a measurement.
{"formula": "VRh2Pt6", "space_group": "C2/m", "property": "Bader charges", "method": {"name": "r²SCAN, with Bader's analysis of the density", "program": "our DFT code", "known_error": "In our tests on over 100 crystals, our DFT code's and VASP's mean charges of an element differed by 0.01 e in the median, and by about 0.3 e at most, in perchlorates, where our DFT code's match a calculation with all the electrons."}, "notes": ["Sites are numbered by element in the order of the structure's list, and are given only where an element's atoms differ by 0.05 e or more.", "A Bader charge is not an oxidation state: in a salt it's usually smaller, and in an alloy it also counts how the atoms share the space.", "Our own script averages the atoms' charges, and gives any maximum of the density on a bond between two like atoms of a non-metal or metalloid to those atoms.", "Electrons between the atoms, as in an electride, count as an atom's unless the density has a maximum there.", "The values leave out spin–orbit coupling."], "caution": "The crystal's structure or ground state is in some doubt; see the notes after the results.", "structure": {"cell": {"a": 8.742, "b": 3.856, "c": 8.274, "beta": 108.66}, "sites": [["V", "2a", 0, 0, 0], ["Rh", "4i", 0.3435, 0, 0.787], ["Pt", "4i", 0.0049, 0, 0.6784], ["Pt", "4i", 0.3313, 0, 0.1059], ["Pt", "4i", 0.334, 0, 0.4476]], "relaxed_in": "r²SCAN", "starting_structure": "a calculated one from the Alexandria database"}, "values": {"mean_charges_e": {"V": 1.41, "Rh": 0.05, "Pt": -0.25}, "charges_of_unlike_sites_e": {"Pt1": -0.21, "Pt2": -0.42, "Pt3": -0.11}, "mean_basin_volumes_Å3": {"V": 8.9, "Rh": 13.9, "Pt": 15.9}}, "ground_state": {"method": "r²SCAN", "program": "our DFT code", "energy_above_hull_meV_per_atom": 41, "magnetic_order": "ferrimagnetic"}, "notes_on_the_results": {"notes": ["The remaining notes are on the crystal's structure and ground state.", "DFT often gives a metal weak moments that the real one lacks, so this one's may not be real."]}, "run_times": {"this_property": ["Our DFT code, r²SCAN single point with Bader charges, 2 runs (9 atoms, 675 k-points, spin-polarised): 76 s to 1.8 min each on 16 vCPUs (AMD EPYC)."]}}